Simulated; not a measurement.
{"formula": "CoClF2", "space_group": "P-1", "property": "refractive index and optical absorption", "method": {"name": "r²SCAN+U+rVV10 by independent particles, moved to HSE06's gap, without excitons, local fields, phonons or spin–orbit coupling", "program": "dft", "known_error": "We have no test on magnets, and in our tests on 54 other crystals with direct gaps over 1.2 eV, it missed the refractive index measured below the gap by 3% on average."}, "notes": ["In a magnet one shift for all transitions is crude, and those within an ion's own shell, which colour many such crystals, are missing. Local fields would lower the index and the absorption most for light polarised perpendicular to its layers. In our tests on four layered semiconductors, that index less the one within the layers was 0.2 to 0.6 too high, so a large birefringence may be half the real one, and a small one many times too small or of the wrong sign.", "The onsets share the error of HSE06's gap. In our tests on 44 magnetic insulators of 3d metals, HSE06 missed the measured gap, mostly an edge of absorption, by 0.7 eV on average, and was usually too wide.", "The remaining notes are on the crystal's structure and ground state.", "In our tests on five chlorides and bromides, the gap in r²SCAN with a U was up to 1.5 eV too narrow. We have tested no fluoride, whose gap may be several eV too narrow.", "r²SCAN+U+rVV10 can choose the wrong magnetic order, or give one to a crystal that really has none."], "caution": "The crystal's structure or ground state is in some doubt; see the notes after the results.", "values": {"refractive_index_at_long_wavelengths": 1.6, "electronic_permittivity": 2.56, "refractive_index_at_589_nm": 1.62, "refractive_index_at_589_nm_by_polarisation": {"nearly perpendicular to the ab plane": 1.51, "at 12° from a": 1.57, "at 14° from b": 1.78}, "birefringence_at_long_wavelengths": 0.249, "birefringence_at_589_nm": 0.27, "abbe_number": 39, "onset_of_direct_absorption_at_1_per_μm_eV": 3.32, "onset_above_band_gap_eV": 0.02, "onset_of_direct_absorption_at_10_per_μm_eV": 7.43, "direct_absorption_at_589_nm_per_μm": 0, "efficiency_of_an_ideal_solar_cell_0.5_μm_thick_by_direct_absorption_percent": 1.6}, "structure": {"cell": {"a": 3.264, "b": 5.391, "c": 7.469, "alpha": 83.72, "beta": 83.65, "gamma": 90.05}, "sites": [["Co", "2i", 0.2512, 0.249, 0.0039], ["Cl", "2i", 0.4106, 0.6715, 0.5222], ["F", "2i", 0.2168, 0.5708, 0.1219], ["F", "2i", 0.2802, 0.9381, 0.8726]], "relaxed_in": "r²SCAN+U+rVV10 (U = 2.3 eV on Co)", "starting_structure": "a calculated one from the Alexandria database"}, "ground_state": {"method": "r²SCAN+U+rVV10", "program": "dft", "energy_above_hull_meV_per_atom": 83, "magnetic_order": "antiferromagnetic", "kind_of_order_is_decided_in_this_method": false}, "notes_on_the_results": {"notes": ["Every transition is moved up by 1.26 eV, which makes the least direct gap 3.30 eV, as in HSE06. That is also its band gap.", "The transition across r²SCAN+U+rVV10's least direct gap is weak: its Kane energy 2|p|²/m is 0.11 eV, as a mean over polarisations. No transition at that point up to 3.0 eV higher has a mean Kane energy of 1 eV.", "Some polarisation reaches 1 per μm at 3.30 eV, and at 5.23 eV all of them do, a spread of 1.93 eV. The first polarisation lies at 32° from b and the last nearly perpendicular to the ab plane, 87° apart. In between, the strongest absorption falls back to 2.0 per μm, at 3.92 eV.", "Up to 10 eV, the mean ε₂, smoothed by 0.1 eV, has peaks of 0.41 at 5.2 eV, 0.31 at 6.5 eV and 3.5 at 9.1 eV.", "The remaining notes are on the crystal's structure and ground state.", "The magnetic order is undecided, since the lowest states are too close to rank with confidence."]}, "run_times": {"this_property": ["HSE06 single point with band energies (16 atoms, 36 k-points, bands at 5 k-points, spin-polarised): 47 s on 16 vCPUs (Intel Xeon).", "r²SCAN+U+rVV10 single point with independent-particle optics (16 atoms, 192 k-points, 150 bands, k·p interpolation between the k-points, spin-polarised): 3.0 min on 16 vCPUs (Intel Xeon).", "r²SCAN+U+rVV10 single point with independent-particle optics (16 atoms, 192 k-points, 1 k-point for the optics, 45 empty bands, spin-polarised): 90 s on 16 vCPUs (Intel Xeon).", "Together these used 85 vCPU-minutes."]}}